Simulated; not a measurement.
{"formula": "CdSeO4", "space_group": "Pmn2_1", "property": "Seebeck coefficient against doping and temperature", "of": {"carriers": "electrons"}, "method": {"name": "Boltzmann equation at a constant relaxation time, on r²SCAN's bands with spin–orbit coupling", "program": "The DFT code and BoltzTraP2 26.3.1", "known_error": "In our only tests with gaps over 1 eV in r²SCAN, on three oxides and TiCoSb, whose gaps reach 2.2 eV, it fell short of all 14 measured coefficients, typically by a third."}, "notes": ["BoltzTraP2 interpolated the bands from 262 k-points that symmetry leaves distinct, and misses further points near the edges by about 1 meV.", "Each mass is that of one parabolic band with as many electrons and the same conductivity or Seebeck coefficient.", "The values without an axis are for grains of all orientations side by side.", "While one sign of carrier conducts, the coefficient depends on how the relaxation time changes with energy, and not on its length. The second set of values has scattering in proportion to the density of states, which in doped crystals missed measurements by more, nearly always falling short, and sometimes had the wrong sign.", "The highest power factor is sought among the dopings of 10¹⁷ to 10²¹ per cm³ that give the coefficient the carriers' own sign, and leave the Fermi level within 0.5 eV of the gap.", "Doping only moves the Fermi level in the static crystal's bands, which is crude at 10²¹ per cm³. Phonon drag and polarons are left out, and whether the crystal can be so doped or so heated isn't calculated.", "The remaining notes are on the crystal's structure and ground state.", "The gap in r²SCAN is typically 20 to 30% too narrow, by our tests."], "caution": "Some of these results are doubtful; see the notes after them.", "structure": {"cell": {"a": 6.602, "b": 4.948, "c": 4.968}, "sites": [["Cd", "2a", 0, 0.1024, 0], ["Se", "2a", 0, 0.653, 0.4604], ["O", "2a", 0, 0.3308, 0.3901], ["O", "2a", 0, 0.6895, 0.7883], ["O", "4b", 0.1958, 0.8082, 0.3179]], "relaxed_in": "r²SCAN", "starting_structure": "a calculated one from the Materials Cloud three-dimensional crystals database, as copied in the data set Massive Atomic Diversity"}, "values": {"net_doping_per_cm3": [1e+18, 1e+19, 1e+20, 1e+21], "seebeck_coefficient_microvolt_per_K": {"300 K": [-360, -174, -50, null], "600 K": [-450, -256, -95, null], "900 K": [-504, -308, -133, null]}, "seebeck_coefficient_with_scattering_by_density_of_states_microvolt_per_K": {"300 K": [-310, -133, -30, null], "600 K": [-400, -210, -61, null], "900 K": [-452, -258, -91, null]}, "seebeck_coefficient_by_axis_microvolt_per_K": {"a": {"300 K": [-360, -174, -50, null], "600 K": [-450, -256, -96, null], "900 K": [-504, -308, -133, null]}, "b": {"300 K": [-360, -174, -50, null], "600 K": [-450, -256, -95, null], "900 K": [-504, -308, -133, null]}, "c": {"300 K": [-360, -174, -50, null], "600 K": [-450, -256, -95, null], "900 K": [-504, -308, -132, null]}}, "conductivity_over_relaxation_time_1e18_per_ohm_m_s": {"300 K": [0.078, 0.77, 7.2, null], "600 K": [0.076, 0.75, 7.1, null], "900 K": [0.073, 0.73, 6.9, null]}, "conductivity_over_relaxation_time_by_axis_1e18_per_ohm_m_s": {"a": {"300 K": [0.079, 0.78, 7.3, null], "600 K": [0.076, 0.76, 7.2, null], "900 K": [0.074, 0.74, 7.0, null]}, "b": {"300 K": [0.077, 0.76, 7.1, null], "600 K": [0.074, 0.74, 6.9, null], "900 K": [0.072, 0.71, 6.8, null]}, "c": {"300 K": [0.079, 0.78, 7.3, null], "600 K": [0.076, 0.76, 7.1, null], "900 K": [0.074, 0.73, 7.0, null]}}, "fermi_level_above_the_conduction_band_bottom_eV": {"300 K": [-0.04, 0.03, 0.21, null], "600 K": [-0.14, -0.01, 0.2, null], "900 K": [-0.26, -0.07, 0.18, null]}, "conductivity_mass_in_electron_masses": {"300 K": [0.36, 0.36, 0.39, null], "600 K": [0.37, 0.38, 0.4, null], "900 K": [0.39, 0.39, 0.41, null]}, "seebeck_mass_in_electron_masses": {"300 K": [0.35, 0.35, 0.36, null], "600 K": [0.36, 0.36, 0.37, null], "900 K": [0.36, 0.36, 0.37, null]}, "highest_power_factor_over_relaxation_time_1e10_W_per_m_K2_s": {"300 K": 2.5, "600 K": 6.8, "900 K": 12}, "doping_at_that_power_factor_per_cm3": {"300 K": 2e+19, "600 K": 5e+19, "900 K": 1e+20}, "seebeck_coefficient_at_that_power_factor_microvolt_per_K": {"300 K": -134, "600 K": -134, "900 K": -135}, "gap_of_these_bands_eV": 2.97}, "ground_state": {"method": "r²SCAN", "program": "dft", "energy_above_hull_meV_per_atom": 8, "magnetic_order": "none"}, "notes_on_the_results": {"notes": ["The bands have a gap of 2.97 eV, against a gap of 2.96 eV without spin–orbit coupling.", "Within 0.3 eV of their bottom, the conduction bands have minima at Γ (one valley).", "A null Seebeck coefficient at one doping is where the Fermi level would lie over 0.5 eV beyond the gap, which wasn't calculated.", "The remaining notes are on the crystal's structure and ground state.", "The crystal lies 8 meV per atom above another structure of this formula, one from the Materials Project in space group Cmcm."]}, "run_times": {"this_property": ["r²SCAN+SOC single point with band energies, 3 runs (12 atoms, 72 k-points): from 14 s (bands at 54 k-points) to 38 s (bands at 200 k-points) on 16 vCPUs (AMD EPYC), summing to 70 s.", "BoltzTraP2, band interpolation and Boltzmann transport (12 atoms, 22 bands, 262 irreducible k-points): 8 s on 4 vCPUs (AMD EPYC).", "BoltzTraP2, band interpolation and search for valleys (12 atoms, 22 bands, 262 irreducible k-points): 4 s on 4 vCPUs (AMD EPYC).", "Together these used 19 vCPU-minutes."]}}